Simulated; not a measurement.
{"material": "amorphous Hf₀.₆Zr₀.₄O₂ on monolayer MoS₂", "family": "amorphous insulators on monolayer channels", "design": {"channel": "MoS2", "host": "Hf", "guest": "Zr", "share": 0.4, "nitrogen": 0}, "what": "one cell of amorphous Hf₀.₆Zr₀.₄O₂", "formula": "Hf20Zr13O66", "method": "Quenched from the melt with the learned potential PET-MAD, which also gave the vibrations, and relaxed with its cell in r²SCAN (our DFT code). The gap with vibrations is from one snapshot, so its difference from the gap at rest is noisy. A gap is at Γ. It passes over one filled level for every 20 anions, and up to as many empty ones that are spread over fewer than ten atoms. The optical permittivity is from r²SCAN in VASP.", "check_against_measurements": {"summary": "This method failed its check, against 20 barriers for holes by photoemission on MoS₂ and WS₂ of one or more layers. A change of insulator was 1.31 eV off (root mean square), where 0.5 was allowed and predicting no change gives 1.28. The values were 1.0 eV off, and the worst, one each of TiO₂ and ZnO, 2.5 eV. Three changes of channel on silica were 0.95 eV off, against 0.57. Six conduction edges by internal photoemission were from 0.4 eV too low to 1.4 eV too high. These figures are from before hydrogen was tethered to the anions in the melt. The channel's gap, which the barrier for electrons subtracts, is unchecked, as are the density, the permittivity and the bonds.", "properties": {}}, "caveats": ["By our own rule, a cell is partly crystallised if its cations' strongest Bragg peak is over half a perfect crystal's. Glassy ones have 0.15 to 0.4 of it, and some lie between.", "The hybrid's gaps of these glasses can miss those of real films by about 2 eV either way. Silica's is 9.9 eV against a measured 8.9 (Afanas'ev and Stesmans, 2000)."], "quench_ps": 13.8, "partly_crystallised": false, "density_g_cm3": 7.332, "optical_permittivity_zz": 4.141, "gap_ev": {"r2scan": 4.362, "hse06": 5.455, "dielectric_dependent_pbe0": 6.141, "dielectric_dependent_pbe0_with_vibrations": 6.104}, "cations": {"Hf": {"anions_around": 6.3, "median_bond_angstrom": 2.116}, "Zr": {"anions_around": 6.385, "median_bond_angstrom": 2.124}}, "largest_force_left_ev_angstrom": 0.039, "structure_from_learned_potential": {"lattice_angstrom": [[10.965, 0.0, 0.0], [0.0, 10.965, 0.0], [0.0, 0.0, 10.965]], "sites_fractional": [["O", 0.801, 0.9193, 0.0701], ["Hf", 0.5565, 0.1952, 0.8506], ["Hf", 0.4964, 0.5947, 0.2336], ["Hf", 0.9788, 0.279, 0.9475], ["O", 0.4425, 0.0324, 0.3594], ["O", 0.812, 0.4333, 0.5337], ["O", 0.3609, 0.11, 0.5902], ["Hf", 0.9569, 0.751, 0.6063], ["Hf", 0.9672, 0.0696, 0.7046], ["Zr", 0.9513, 0.4816, 0.186], ["O", 0.4083, 0.1591, 0.9426], ["O", 0.8435, 0.5984, 0.2861], ["Hf", 0.3814, 0.9846, 0.9529], ["Zr", 0.1213, 0.8369, 0.8399], ["O", 0.0811, 0.892, 0.6559], ["O", 0.2232, 0.3856, 0.674], ["O", 0.7609, 0.5119, 0.8281], ["O", 0.3585, 0.967, 0.148], ["Hf", 0.4248, 0.4463, 0.6883], ["O", 0.2593, 0.9525, 0.8075], ["Zr", 0.3878, 0.6338, 0.9486], ["Hf", 0.6351, 0.8029, 0.9783], ["O", 0.5781, 0.6286, 0.9026], ["O", 0.7881, 0.6781, 0.0278], ["O", 0.1, 0.0372, 0.1963], ["O", 0.4486, 0.8079, 0.9319], ["O", 0.8584, 0.4241, 0.0278], ["O", 0.3178, 0.675, 0.1149], ["O", 0.595, 0.7986, 0.6238], ["Hf", 0.803, 0.7584, 0.203], ["O", 0.4255, 0.318, 0.5701], ["O", 0.175, 0.4139, 0.4433], ["Zr", 0.1546, 0.5372, 0.7522], ["O", 0.459, 0.7624, 0.3377], ["O", 0.7038, 0.0743, 0.8745], ["O", 0.6523, 0.2873, 0.4455], ["O", 0.166, 0.7548, 0.3317], ["Hf", 0.2841, 0.091, 0.2694], ["O", 0.621, 0.1884, 0.6712], ["O", 0.5844, 0.572, 0.399], ["O", 0.5412, 0.379, 0.822], ["O", 0.1355, 0.8595, 0.023], ["Zr", 0.5082, 0.1683, 0.4819], ["O", 0.6025, 0.7428, 0.154], ["O", 0.9324, 0.8295, 0.4414], ["O", 0.5637, 0.9639, 0.0498], ["Hf", 0.7187, 0.4478, 0.3752], ["O", 0.6505, 0.0698, 0.2413], ["O", 0.0743, 0.1334, 0.9492], ["Hf", 0.5285, 0.9211, 0.2424], ["O", 0.1293, 0.2179, 0.353], ["O", 0.8704, 0.3469, 0.2938], ["Zr", 0.2349, 0.364, 0.2604], ["O", 0.9141, 0.0421, 0.3366], ["O", 0.8891, 0.1533, 0.0867], ["O", 0.469, 0.5043, 0.0605], ["O", 0.6438, 0.2654, 0.0074], ["O", 0.2899, 0.2323, 0.157], ["O", 0.9681, 0.9487, 0.8616], ["Hf", 0.6771, 0.6547, 0.7294], ["O", 0.7097, 0.8554, 0.3284], ["O", 0.8103, 0.6602, 0.6133], ["O", 0.5507, 0.5672, 0.6392], ["O", 0.3475, 0.8231, 0.5689], ["O", 0.3411, 0.5816, 0.5579], ["Hf", 0.0608, 0.9129, 0.3398], ["Zr", 0.7062, 0.0929, 0.0721], ["Zr", 0.9766, 0.1997, 0.2605], ["Zr", 0.6388, 0.4535, 0.9963], ["O", 0.9944, 0.6864, 0.7907], ["Hf", 0.2559, 0.9668, 0.6089], ["O", 0.0382, 0.4436, 0.8609], ["O", 0.2194, 0.6842, 0.858], ["Hf", 0.2093, 0.5893, 0.4315], ["O", 0.9799, 0.8242, 0.1893], ["Hf", 0.9047, 0.5791, 0.9162], ["O", 0.1212, 0.1312, 0.6315], ["Hf", 0.4788, 0.7079, 0.5149], ["O", 0.198, 0.9939, 0.4251], ["O", 0.3262, 0.5019, 0.8322], ["Hf", 0.9883, 0.9849, 0.0437], ["O", 0.094, 0.6241, 0.5797], ["O", 0.8684, 0.1451, 0.5547], ["O", 0.6481, 0.4741, 0.1915], ["O", 0.7163, 0.8183, 0.8175], ["O", 0.4974, 0.0049, 0.7952], ["O", 0.119, 0.5389, 0.2532], ["Zr", 0.7895, 0.9713, 0.4521], ["O", 0.6284, 0.0179, 0.5217], ["O", 0.8981, 0.2308, 0.7806], ["O", 0.0229, 0.6105, 0.0581], ["Zr", 0.2348, 0.2593, 0.5395], ["Zr", 0.648, 0.9655, 0.71], ["Hf", 0.146, 0.7103, 0.1511], ["O", 0.3477, 0.5117, 0.3062], ["O", 0.06, 0.329, 0.1375], ["O", 0.3496, 0.24, 0.3789], ["O", 0.8417, 0.933, 0.6354], ["Zr", 0.7739, 0.283, 0.6168]]}, "structure_after_r2scan": {"lattice_angstrom": [[11.084, 0.084, -0.141], [0.084, 10.936, 0.232], [-0.141, 0.232, 10.866]], "sites_fractional": [["O", 0.8017, 0.9199, 0.0736], ["Hf", 0.5578, 0.1964, 0.8503], ["Hf", 0.4929, 0.5943, 0.2316], ["Hf", 0.9767, 0.2782, 0.9467], ["O", 0.4484, 0.039, 0.3536], ["O", 0.8134, 0.4345, 0.534], ["O", 0.3626, 0.0998, 0.5862], ["Hf", 0.9505, 0.7535, 0.6068], ["Hf", 0.9686, 0.0681, 0.6934], ["Zr", 0.9523, 0.4791, 0.1869], ["O", 0.403, 0.1638, 0.925], ["O", 0.8461, 0.5933, 0.2869], ["Hf", 0.3787, 0.9895, 0.9521], ["Zr", 0.1182, 0.8363, 0.842], ["O", 0.0787, 0.893, 0.6542], ["O", 0.2227, 0.3878, 0.6783], ["O", 0.7554, 0.5154, 0.8333], ["O", 0.3563, 0.9718, 0.1461], ["Hf", 0.4247, 0.451, 0.6847], ["O", 0.2585, 0.9473, 0.8085], ["Zr", 0.3866, 0.6384, 0.9483], ["Hf", 0.6304, 0.8086, 0.977], ["O", 0.5747, 0.6362, 0.9], ["O", 0.7867, 0.6798, 0.0282], ["O", 0.1001, 0.0356, 0.1976], ["O", 0.4447, 0.8123, 0.9419], ["O", 0.858, 0.4248, 0.0295], ["O", 0.3188, 0.6734, 0.1165], ["O", 0.5917, 0.805, 0.619], ["Hf", 0.8038, 0.7569, 0.2029], ["O", 0.4237, 0.3102, 0.5848], ["O", 0.1731, 0.4091, 0.4433], ["Zr", 0.1528, 0.5363, 0.7559], ["O", 0.4562, 0.7656, 0.3324], ["O", 0.7047, 0.0767, 0.8828], ["O", 0.648, 0.2933, 0.4461], ["O", 0.1694, 0.75, 0.3276], ["Hf", 0.2837, 0.0902, 0.2703], ["O", 0.6232, 0.1829, 0.672], ["O", 0.5857, 0.5719, 0.396], ["O", 0.5447, 0.3821, 0.8207], ["O", 0.136, 0.8634, 0.0243], ["Zr", 0.5074, 0.1725, 0.4833], ["O", 0.605, 0.7431, 0.1534], ["O", 0.9298, 0.8231, 0.4341], ["O", 0.5629, 0.9715, 0.0555], ["Hf", 0.7206, 0.4505, 0.3718], ["O", 0.6676, 0.058, 0.2546], ["O", 0.0765, 0.1357, 0.955], ["Hf", 0.5287, 0.9217, 0.243], ["O", 0.1357, 0.2116, 0.3539], ["O", 0.874, 0.3432, 0.2969], ["Zr", 0.2378, 0.3642, 0.2616], ["O", 0.9188, 0.0403, 0.3381], ["O", 0.8902, 0.1543, 0.0854], ["O", 0.469, 0.5049, 0.059], ["O", 0.6411, 0.2641, 0.0118], ["O", 0.2912, 0.2347, 0.157], ["O", 0.9699, 0.9541, 0.86], ["Hf", 0.672, 0.6606, 0.7294], ["O", 0.7066, 0.8412, 0.3328], ["O", 0.8085, 0.6612, 0.6198], ["O", 0.5517, 0.5698, 0.6362], ["O", 0.3468, 0.8153, 0.5784], ["O", 0.3445, 0.5795, 0.5475], ["Hf", 0.0611, 0.906, 0.3386], ["Zr", 0.7104, 0.0919, 0.077], ["Zr", 0.9818, 0.1984, 0.2623], ["Zr", 0.638, 0.4538, 0.9949], ["O", 0.9935, 0.6905, 0.792], ["Hf", 0.256, 0.9614, 0.6088], ["O", 0.0343, 0.4445, 0.8624], ["O", 0.208, 0.6777, 0.8769], ["Hf", 0.2038, 0.5853, 0.4324], ["O", 0.9818, 0.8213, 0.187], ["Hf", 0.9006, 0.5826, 0.9159], ["O", 0.124, 0.1304, 0.63], ["Hf", 0.477, 0.711, 0.5122], ["O", 0.2, 0.9818, 0.4243], ["O", 0.3316, 0.5156, 0.8221], ["Hf", 0.9895, 0.9859, 0.0436], ["O", 0.0947, 0.6255, 0.5815], ["O", 0.8682, 0.1498, 0.5488], ["O", 0.6487, 0.4738, 0.1897], ["O", 0.7166, 0.8203, 0.8179], ["O", 0.5054, 0.9987, 0.8016], ["O", 0.1199, 0.5372, 0.2522], ["Zr", 0.7816, 0.9708, 0.4357], ["O", 0.6305, 0.0234, 0.517], ["O", 0.8992, 0.2268, 0.7764], ["O", 0.0186, 0.6124, 0.0569], ["Zr", 0.2386, 0.2584, 0.5477], ["Zr", 0.6496, 0.9698, 0.7071], ["Hf", 0.1466, 0.707, 0.1468], ["O", 0.349, 0.5089, 0.3057], ["O", 0.0596, 0.3295, 0.1386], ["O", 0.3497, 0.2442, 0.3831], ["O", 0.8419, 0.9309, 0.6274], ["Zr", 0.7745, 0.2821, 0.6162]]}, "run_times": ["r²SCAN and HSE06 on the channel in our DFT code, 2 runs (3 to 12 atoms): 8 to 30 s each on 16 vCPUs (AMD EPYC, Intel Xeon).", "melt, quench and vibrations of the glass with PET-MAD, 6 runs (99 atoms): 1,323 to 3,395 s each on 4 vCPUs (AMD EPYC, Intel Xeon).", "r²SCAN relaxation of the glass in our DFT code, 6 runs (99 atoms): 97 to 280 s each on 16 vCPUs (AMD EPYC, Intel Xeon).", "levels of the glass in our DFT code, once with HSE06 and twice with dielectric-dependent PBE0, 6 runs (99 atoms): 339 to 911 s each on 16 vCPUs (AMD EPYC, Intel Xeon).", "melt and quench of the film with PET-MAD, 16 runs (117 atoms): 685 to 2,008 s each on 4 vCPUs (AMD EPYC, Intel Xeon).", "relaxation of the sheet on the film with PET-MAD and D3, 16 runs (153 atoms): 316 to 652 s each on 4 vCPUs (AMD EPYC, Intel Xeon).", "r²SCAN+rVV10 relaxation of the stack in our DFT code, 16 runs (153 atoms): 73 to 204 s each on 16 vCPUs (AMD EPYC, Intel Xeon)."]}